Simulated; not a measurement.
{"material": "Pt₃In on CdTe(001)", "family": "metallic compounds on III–V and II–VI semiconductors", "design": {"semiconductor": "CdTe", "face": "(001)", "contact": "Pt3In"}, "name": "Pt₃In on CdTe(001)", "semiconductor": "CdTe", "semiconductor_face": "(001)", "contact": "Pt3In", "contact_structure": "relaxed from COD 9009698", "contact_space_group": "Pm-3m", "spin": "none, so any magnetic order is left out", "terminating_element": null, "segregated_element": null, "method": "Periodic cells of alternating semiconductor and contact, each with two interfaces and its own orientation of the contact, which takes the strain. The learned potential PET-MAD chose each cell's endings and arrangement. Our DFT code then relaxed all but the semiconductor's middle in r²SCAN (PAW, 480 eV). A barrier joins r²SCAN's Fermi level to the bulk's HSE06 band edges through the electrostatic potential in that middle, with spin–orbit coupling in the valence edge. It and the interface energy are means of the cell's two interfaces. The interface energy is against the bulk semiconductor and the strained contact, whose strain energy is the learned potential's, at the chemical potentials given, which are in the middle of any range that is left free, and against the pure element for any added atoms. That with no reservoir has each cell at the potentials that favour it least, of those that the two crystals allow. A relaxation has settled once its forces are under 0.12 eV/Å and the next step promises under 0.03 eV, or once they are under 0.35 eV/Å and two steps have gained under 0.03 eV.", "check_against_measurements": {"summary": "This method failed its comparison with measurements on such contacts. Against 47 published barriers of cleanly laid contacts on III–V crystals, nearly all pure metals and two on an antimony-covered face, it was 0.30 eV off (root mean square), and 0.19 eV too low on average. The difference between two contacts on one crystal was 0.22 eV off, which is worse than the 0.17 eV of predicting none, though the difference between two semiconductors under one metal did beat that. These compounds, the ordered alloys and interface energies are unchecked. So these values are this method's, and aren't known to be a real contact's.", "properties": {}}, "notes": ["with one cell, the barrier is that of the arrangement found, and another search could give a different one", "every interface is clean and at 0 K; the search lets the outer 3 to 4 Å of each crystal mix, which for a reactive metal can take up most or all of the contact, as that may be only 11 Å thick", "the search is short and can miss the lowest arrangement, and the barriers have no image lowering or band bending", "the k-mesh is shifted to leave out the zone's centre, so states at a band's very edge aren't sampled; a negative barrier means that the Fermi level lies in the band, and its size is rough", "VASP supplied the band edges' small steps from the k-mesh to the true extrema, and the spin–orbit shift", "the comparison with measurements above has no II–VI crystal; in a separate one, electron barriers on ZnS, ZnTe and CdTe were nearly 0.4 eV too low"], "caution": "Some of these results are doubtful; see the notes after them.", "electron_barrier_eV": 0.48, "hole_barrier_eV": 0.76, "hse06_band_gap_eV": 1.24, "interface_energy_J_per_m2": 0.56, "interface_energy_with_no_reservoir_J_per_m2": 1.04, "values_are": "means over the cells", "cells_without_a_result": 0, "barrier_standard_error_eV": 0.14, "barrier_standard_error_is": "from the 0.14 eV by which such a contact's cells usually scatter", "chemical_potentials_against_the_elements_eV": {"Cd": -0.57, "Te": -0.57, "Pt": -0.29, "In": -0.87}, "cells": [{"contact_face": "(100)", "contact_strains_percent": [3.4, 3.4], "area_angstrom2": 86.1, "formula": "Cd27In15Pt55Te31", "electron_barrier_eV": 0.48, "hole_barrier_eV": 0.76, "interface_energy_J_per_m2": 0.56, "rough_electron_barriers_at_the_semiconductors_upper_and_lower_faces_from_the_field_in_its_middle_eV": [0.62, 0.35], "k_mesh": [4, 4, 1], "largest_force_eV_per_angstrom": 0.032, "relaxation_settled": true, "thickest_mixed_layer_angstrom": 0.0, "contact_atoms": 70, "contact_atoms_over_3.6_angstrom_from_the_semiconductors": 43, "structure_from_the_learned_potential": {"lattice_angstrom": [[9.278, 0.0, 0.0], [0.0, 9.278, 0.0], [3.784, -1.032, 37.389]], "species": ["Pt", "Pt", "Pt", "Pt", "Pt", "In", "In", "In", "In", "In", "Pt", "Pt", "Pt", "Pt", "Pt", "Pt", "Pt", "Pt", "Pt", "Pt", "Te", "Te", "Te", "Te", "Cd", "Cd", "Cd", "Te", "Te", "Te", "Te", "Cd", "Cd", "Cd", "Cd", "Te", "Te", "Te", "Te", "Cd", "Cd", "Cd", "Cd", "Te", "Te", "Te", "Te", "Cd", "Cd", "Cd", "Cd", "Te", "Te", "Te", "Te", "Cd", "Cd", "Cd", "Cd", "Te", "Te", "Te", "Te", "Cd", "Cd", "Cd", "Cd", "Te", "Te", "Te", "Te", "Cd", "Cd", "Cd", "Cd", "Te", "Te", "Te", "Pt", "Pt", "Pt", "Pt", "Pt", "Pt", "Pt", "Pt", "Pt", "Pt", "In", "In", "In", "Pt", "In", "In", "Pt", "Pt", "Pt", "Pt", "Pt", "Pt", "Pt", "Pt", "Pt", "Pt", "Pt", "Pt", "Pt", "Pt", "In", "In", "In", "In", "In", "Pt", "Pt", "Pt", "Pt", "Pt", "Pt", "Pt", "Pt", "Pt", "Pt", "Pt", "Pt", "Pt", "Pt", "Pt"], "cartesian_positions_angstrom": [[2.727, 1.952, -15.07], [4.577, 7.524, -15.081], [0.845, 5.652, -15.067], [8.3, 0.102, -15.064], [6.442, 3.78, -15.062], [3.655, 4.742, -15.061], [9.21, 2.877, -15.062], [1.805, 8.445, -15.061], [7.352, 6.597, -15.056], [5.498, 1.014, -15.056], [1.81, 3.786, -13.172], [0.864, 1.013, -13.159], [5.465, 5.732, -13.158], [6.345, 8.409, -13.152], [2.784, 6.624, -13.153], [8.305, 4.758, -13.149], [7.342, 1.961, -13.145], [9.233, 7.502, -13.144], [4.565, 2.873, -13.138], [3.665, 0.038, -13.131], [8.201, 0.056, -11.56], [6.397, 3.918, -11.527], [0.983, 5.652, -11.532], [2.723, 1.876, -11.506], [4.567, 7.541, -11.187], [4.937, 4.384, -8.888], [9.154, 0.147, -8.698], [4.611, 7.015, -8.333], [9.234, 6.79, -8.228], [0.056, 2.759, -8.213], [4.711, 1.814, -8.173], [7.031, 2.324, -6.56], [6.988, 6.971, -6.534], [2.378, 2.32, -6.583], [2.231, 6.958, -6.545], [6.959, 4.639, -4.92], [6.959, 9.278, -4.92], [2.32, 4.639, -4.92], [2.32, 9.278, -4.92], [0.0, 0.0, -3.28], [0.0, 4.639, -3.28], [4.639, 0.0, -3.28], [4.639, 4.639, -3.28], [0.0, 2.32, -1.64], [0.0, 6.959, -1.64], [4.639, 2.32, -1.64], [4.639, 6.959, -1.64], [2.32, 6.959, 0.0], [2.32, 2.32, 0.0], [6.959, 6.959, 0.0], [6.959, 2.32, 0.0], [2.32, 9.278, 1.64], [2.32, 4.639, 1.64], [6.959, 9.278, 1.64], [6.959, 4.639, 1.64], [4.639, 4.639, 3.28], [4.639, 0.0, 3.28], [9.278, 4.639, 3.28], [9.278, 0.0, 3.28], [4.639, 6.959, 4.92], [4.639, 2.32, 4.92], [9.278, 6.959, 4.92], [9.278, 2.32, 4.92], [6.961, 2.241, 6.537], [6.94, 6.944, 6.579], [2.342, 2.322, 6.582], [2.321, 7.026, 6.536], [2.619, 4.704, 8.123], [6.658, 4.567, 8.122], [7.107, 0.022, 8.299], [2.158, 9.243, 8.303], [-0.001, 4.631, 8.626], [0.001, -0.003, 10.39], [3.115, 8.38, 10.781], [6.184, 0.888, 10.785], [8.369, 6.44, 11.096], [0.936, 2.822, 11.097], [4.648, 4.633, 11.129], [8.305, 1.782, 12.585], [0.996, 7.481, 12.589], [7.435, 8.39, 12.669], [1.87, 0.873, 12.672], [3.695, 6.537, 12.708], [5.608, 2.73, 12.707], [6.484, 5.569, 12.745], [2.814, 3.698, 12.748], [0.015, 4.632, 12.774], [4.648, -0.006, 12.824], [0.013, -0.006, 14.592], [7.437, 3.668, 14.606], [1.867, 5.598, 14.608], [6.575, 0.924, 14.613], [5.591, 7.418, 14.62], [3.714, 1.849, 14.62], [2.729, 8.334, 14.615], [8.371, 6.47, 14.64], [4.654, 4.631, 14.638], [0.931, 2.787, 14.638], [7.441, 8.334, 16.547], [3.721, 6.494, 16.535], [0.013, 4.628, 16.546], [5.583, 2.765, 16.532], [1.863, 0.926, 16.544], [6.506, 5.552, 16.538], [2.792, 3.708, 16.535], [8.369, 1.839, 16.558], [4.649, 9.269, 16.521], [0.927, 7.421, 16.557], [5.575, 7.412, 18.466], [1.873, 5.56, 18.472], [7.432, 3.702, 18.474], [3.723, 1.85, 18.468], [0.013, 9.274, 18.477], [8.363, 6.47, 18.475], [4.649, 4.626, 18.467], [0.942, 2.78, 18.477], [6.494, 0.919, 18.468], [2.804, 8.346, 18.469], [7.434, 8.338, 20.387], [3.722, 6.489, 20.413], [0.016, 4.62, 20.408], [5.579, 2.773, 20.408], [1.866, 0.914, 20.401], [6.495, 5.553, 20.405], [2.792, 3.704, 20.405], [8.356, 1.842, 20.408], [4.654, 9.268, 20.406], [0.944, 7.414, 20.394]]}, "structure_relaxed_in_r2scan": {"lattice_angstrom": [[9.278, 0.0, 0.0], [0.0, 9.278, 0.0], [3.787, -1.03, 37.395]], "species": ["Pt", "Pt", "Pt", "Pt", "Pt", "In", "In", "In", "In", "In", "Pt", "Pt", "Pt", "Pt", "Pt", "Pt", "Pt", "Pt", "Pt", "Pt", "Te", "Te", "Te", "Te", "Cd", "Cd", "Cd", "Te", "Te", "Te", "Te", "Cd", "Cd", "Cd", "Cd", "Te", "Te", "Te", "Te", "Cd", "Cd", "Cd", "Cd", "Te", "Te", "Te", "Te", "Cd", "Cd", "Cd", "Cd", "Te", "Te", "Te", "Te", "Cd", "Cd", "Cd", "Cd", "Te", "Te", "Te", "Te", "Cd", "Cd", "Cd", "Cd", "Te", "Te", "Te", "Te", "Cd", "Cd", "Cd", "Cd", "Te", "Te", "Te", "Pt", "Pt", "Pt", "Pt", "Pt", "Pt", "Pt", "Pt", "Pt", "Pt", "In", "In", "In", "Pt", "In", "In", "Pt", "Pt", "Pt", "Pt", "Pt", "Pt", "Pt", "Pt", "Pt", "Pt", "Pt", "Pt", "Pt", "Pt", "In", "In", "In", "In", "In", "Pt", "Pt", "Pt", "Pt", "Pt", "Pt", "Pt", "Pt", "Pt", "Pt", "Pt", "Pt", "Pt", "Pt", "Pt"], "cartesian_positions_angstrom": [[2.717, 1.939, -15.11], [4.57, 7.521, -15.111], [0.845, 5.644, -15.104], [8.283, 0.102, -15.111], [6.442, 3.776, -15.11], [3.646, 4.731, -15.082], [9.203, 2.869, -15.069], [1.797, 8.437, -15.083], [7.351, 6.585, -15.076], [5.494, 1.008, -15.077], [1.814, 3.77, -13.172], [0.845, 0.988, -13.159], [5.458, 5.715, -13.17], [6.345, 8.39, -13.153], [2.781, 6.622, -13.164], [8.306, 4.754, -13.147], [7.323, 1.961, -13.145], [9.223, 7.498, -13.154], [4.567, 2.872, -13.142], [3.672, 0.03, -13.142], [8.186, 0.052, -11.582], [6.403, 3.91, -11.544], [0.978, 5.648, -11.564], [2.718, 1.858, -11.543], [4.564, 7.517, -11.216], [4.915, 4.418, -8.888], [9.159, 0.111, -8.699], [4.621, 7.065, -8.346], [9.236, 6.752, -8.209], [0.047, 2.737, -8.232], [4.696, 1.852, -8.15], [7.031, 2.326, -6.567], [6.989, 6.971, -6.534], [2.35, 2.325, -6.582], [2.237, 6.958, -6.552], [6.959, 4.639, -4.92], [6.959, 9.278, -4.92], [2.32, 4.639, -4.92], [2.32, 9.278, -4.92], [0.0, 0.0, -3.28], [0.0, 4.639, -3.28], [4.639, 0.0, -3.28], [4.639, 4.639, -3.28], [0.0, 2.32, -1.64], [0.0, 6.959, -1.64], [4.639, 2.32, -1.64], [4.639, 6.959, -1.64], [2.32, 6.959, 0.0], [2.32, 2.32, 0.0], [6.959, 6.959, 0.0], [6.959, 2.32, 0.0], [2.32, 9.278, 1.64], [2.32, 4.639, 1.64], [6.959, 9.278, 1.64], [6.959, 4.639, 1.64], [4.639, 4.639, 3.28], [4.639, 0.0, 3.28], [9.278, 4.639, 3.28], [9.278, 0.0, 3.28], [4.639, 6.959, 4.92], [4.639, 2.32, 4.92], [9.278, 6.959, 4.92], [9.278, 2.32, 4.92], [6.961, 2.243, 6.538], [6.941, 6.942, 6.586], [2.338, 2.323, 6.588], [2.317, 7.023, 6.539], [2.631, 4.698, 8.105], [6.648, 4.569, 8.105], [7.101, 0.025, 8.294], [2.174, 9.239, 8.298], [0.0, 4.627, 8.563], [0.001, -0.009, 10.41], [3.105, 8.382, 10.799], [6.186, 0.881, 10.799], [8.356, 6.432, 11.113], [0.942, 2.822, 11.114], [4.647, 4.629, 11.177], [8.309, 1.763, 12.581], [0.985, 7.488, 12.582], [7.422, 8.375, 12.673], [1.871, 0.876, 12.678], [3.693, 6.536, 12.728], [5.6, 2.721, 12.726], [6.493, 5.581, 12.771], [2.801, 3.679, 12.776], [0.008, 4.627, 12.782], [4.649, -0.014, 12.832], [0.008, -0.013, 14.609], [7.431, 3.657, 14.618], [1.862, 5.596, 14.62], [6.581, 0.915, 14.639], [5.581, 7.415, 14.646], [3.716, 1.84, 14.642], [2.715, 8.335, 14.641], [8.37, 6.468, 14.684], [4.648, 4.63, 14.683], [0.92, 2.781, 14.682], [7.437, 8.329, 16.563], [3.716, 6.496, 16.559], [0.008, 4.623, 16.559], [5.579, 2.76, 16.553], [1.86, 0.927, 16.561], [6.501, 5.542, 16.563], [2.79, 3.709, 16.558], [8.365, 1.835, 16.582], [4.647, 9.268, 16.533], [0.93, 7.42, 16.578], [5.574, 7.41, 18.466], [1.865, 5.559, 18.471], [7.43, 3.693, 18.476], [3.721, 1.84, 18.464], [0.005, 9.267, 18.478], [8.363, 6.461, 18.473], [4.643, 4.623, 18.464], [0.933, 2.784, 18.475], [6.488, 0.912, 18.467], [2.802, 8.346, 18.467], [7.432, 8.33, 20.365], [3.717, 6.482, 20.395], [0.013, 4.622, 20.395], [5.57, 2.771, 20.389], [1.865, 0.915, 20.371], [6.491, 5.548, 20.38], [2.793, 3.696, 20.376], [8.356, 1.84, 20.39], [4.649, 9.268, 20.389], [0.941, 7.411, 20.374]]}}], "notes_on_the_results": {"notes": ["in cell 1 the two interfaces together are rich in the semiconductor's anions, as the search could choose among a face's endings and add atoms; a real contact with fewer to draw on could have another barrier", "the search could add or remove atoms at the chemical potentials given, as if from a reservoir, and the interface energy includes what that gained; had the two crystals been their only source, with pure elements left over, the same cells would give 1.04 J/m², or less if those elements reacted in turn", "the calculated gap is 0.2 to 0.4 eV narrower than the measured one"]}, "run_times": ["structure search with the learned potential PET-MAD (128 atoms): 536 s on 16 vCPUs (Intel Xeon).", "r²SCAN relaxation in our DFT code (128 atoms): 191 s on 16 vCPUs (AMD EPYC).", "r²SCAN single point in our DFT code (128 atoms): 783 s on 60 vCPUs (Intel Xeon)."]}